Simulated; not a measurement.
{"formula": "NaBaSbS3", "space_group": "P2_1/c", "property": "Mössbauer parameters", "of": {"nucleus": "121Sb"}, "method": {"name": "r²SCAN+rVV10", "program": "dft", "known_error": "In our tests its isomer shifts missed 16 measured ones by 0.5 mm/s on average, and its quadrupole couplings missed 83 measured ones of various elements, three of them Sb's, by 10% in the median."}, "notes": ["The parameters are for atoms at rest. Velocities are for the γ ray of 37.13 keV. The coupling is eQVzz, for the ground level's tabulated quadrupole moment Q of −543 mb (Stone, IAEA, INDC(NDS)-0833, 2021).", "The isomer shift is against InSb, from the density at the nucleus by a straight line that is fitted to the measured shifts of 16 sites. In our tests that line put InSb itself at +0.47 mm/s, and not at zero. How well it ranks similar crystals hasn't been tested.", "Spin–orbit coupling is left out, which can move the gradients at and beside Sb. In our tests it moved some heavy elements' by next to nothing, and Bi's in Bi₂Se₃ by over half.", "The remaining notes are on the crystal's structure and ground state.", "The gap in r²SCAN+rVV10 is typically 20 to 30% too narrow, by our tests."], "values": {"sites": {"Sb": {"isomer_shift_mm_per_s": -2.75, "quadrupole_coupling_mm_per_s": 11.28, "Vzz_1e21_V_per_m2": -25.7, "asymmetry": 0.17, "Vzz_axis": "at 52° to its shortest bond (to S)"}}}, "structure": {"cell": {"a": 6.059, "b": 14.215, "c": 7.785, "beta": 105.29}, "sites": [["Na", "4e", 0.2471, 0.2098, 0.0674], ["Ba", "4e", 0.3319, 0.5816, 0.7266], ["Sb", "4e", 0.127, 0.5976, 0.1656], ["S", "4e", 0.1946, 0.0421, 0.8581], ["S", "4e", 0.2414, 0.7175, 0.3924], ["S", "4e", 0.2866, 0.1199, 0.3901]], "relaxed_in": "r²SCAN+rVV10", "starting_structure": "a measured one from the Crystallography Open Database"}, "ground_state": {"method": "r²SCAN+rVV10", "program": "dft", "energy_above_hull_meV_per_atom": 0, "magnetic_order": "none"}, "notes_on_the_results": {"notes": ["By Löwdin's projections, Sb's valence shell holds 1.69 s and 2.54 p electrons, of which the p orbital along the axis of Vzz holds 1.04 electrons, and the two across it 0.75 each on average. These counts move charge from anions to cations, so they compare only between sites with like neighbours, and to about 0.03 electron. In our tests such counts followed large changes of a gradient, but not always those of about 10%. In a few test crystals an s electron was worth about −19 mm/s of shift, and a p electron +1."]}, "run_times": {"this_property": ["r²SCAN+rVV10 single point with electric field gradients (24 atoms, 72 k-points): 21 s on 16 vCPUs (AMD EPYC).", "r²SCAN+rVV10 single point (24 atoms, 72 k-points): 29 s on 16 vCPUs (AMD EPYC).", "Together these used 13 vCPU-minutes."]}}